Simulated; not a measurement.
{"formula": "Ba2SbTeSe5", "space_group": "Cmc2_1", "property": "surface energy and work function", "of": {"face": "(0 0 1)", "terminations": ["half a plane of Se, with Se at 0.15 Å and Sb at 0.98 Å beneath it as cut", "half a plane of Se, with Te at 0.50 Å beneath it as cut"]}, "method": {"name": "r²SCAN+rVV10 on a slab", "program": "dft", "known_error": "In our r²SCAN tests, work functions were 0.2 eV too low on average and up to 0.7 (37 faces of 16 crystals), and five elements' mean surface energies within 21% of measurement; compounds' are untested."}, "notes": ["The surface stress is rough: in our test on one face of a metal, it went from 0.8 to 1.9 N/m with the mesh and the thickness.", "The cut leaves half of one plane on each side, and a face that ends in a whole plane can have very different values.", "The cut breaks 6.7 Ba–Se (3.41 to 3.45 Å) and 1.1 Te–Se (2.56 Å) bonds per nm², for the two new faces together.", "The slab's two sides differ, so its energy and stress are their means, and any pair of numbers is in the order of the terminations.", "The slab is bare and stoichiometric. A learned potential (PET-OMat) chose its cut and starting positions, from which r²SCAN+rVV10 relaxed it, with its middle held. A reconstruction may have been missed, and no other thickness was tried.", "The values leave out spin–orbit coupling."], "caution": "Some of these results are doubtful; see the notes after them.", "values": {"mean_surface_energy_J_per_m2": 0.44, "work_function_eV": [5.5, 4.89], "mean_tensile_surface_stress_averaged_over_directions_N_per_m": 0.5, "outer_atoms_move_out_from_slab_middle_A": [{"Se": 0.07}, {"Se": 0.01}]}, "structure": {"cell": {"a": 5.017, "b": 17.904, "c": 12.528}, "sites": [["Ba", "4a", 0, 0.107, 0], ["Ba", "4a", 0, 0.134, 0.3628], ["Sb", "4a", 0, 0.4407, 0.2573], ["Te", "4a", 0, 0.2167, 0.6397], ["Se", "4a", 0, 0.031, 0.6917], ["Se", "4a", 0, 0.2913, 0.0524], ["Se", "4a", 0, 0.3186, 0.3624], ["Se", "4a", 0, 0.3571, 0.6794], ["Se", "4a", 0, 0.4819, 0.9299]], "relaxed_in": "r²SCAN+rVV10", "starting_structure": "a calculated one from the Alexandria database", "slab": {"atoms": 36, "thickness_A": 12.5, "surface_cell": {"a": 9.3, "b": 10.03, "gamma": 105.7}}}, "ground_state": {"method": "r²SCAN+rVV10", "program": "dft", "energy_above_hull_meV_per_atom": 54, "magnetic_order": "none"}, "notes_on_the_results": {"notes": ["Relaxing forms new Se–Se bonds of 2.36 Å.", "It moves Se atoms by up to 1.3 Å, so the values are of a face that has rearranged, and may no longer end as it was cut.", "The final run, on a finer mesh than the relaxation's, leaves forces of up to 0.10 eV/Å, so the moves are rough.", "Another cut of this face gives 0.39 J/m², as the mean of its two sides."]}, "run_times": {"this_property": ["The learned potential PET-OMat, first guess at the structure, which DFT may not use (18 atoms): 9 s on 4 vCPUs (Intel Xeon).", "The learned potential PET-OMat, screening and relaxations of candidate slabs, 3 runs (at most 112 atoms): from 75 s (1 face) to 9.8 min (14 faces) on 16 vCPUs (AMD EPYC), summing to 14 min.", "r²SCAN+rVV10 relaxation in a fixed cell, 4 runs (cell with vacuum): from 49 s (18 atoms, 32 k-points, 6 steps) to 4.1 min (90 atoms, 9 k-points, 10 steps) on 16 vCPUs (AMD EPYC), summing to 8.6 min.", "r²SCAN+rVV10 single point, 8 runs: from 64 s (18 atoms, 440 k-points) to 5.2 min (90 atoms, 20 k-points, cell with vacuum) on 16 vCPUs, summing to 16 min.", "Together these used 10 vCPU-hours.", "These runs were for 4 cuts of its faces together."]}}